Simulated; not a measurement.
{"material": "amorphous Be₀.₉Ti₀.₁O₁.₁ on Si", "family": "amorphous insulators on silicon, germanium and other cubic channels", "design": {"channel": "Si", "host": "Be", "guest": "Ti", "share": 0.1, "nitrogen": 0}, "what": "one periodic stack of amorphous Be₀.₉Ti₀.₁O₁.₁ and Si(001), with two interfaces", "formula": "Be68Ti7O98Si88", "method": "A stack is periodic, with two abrupt interfaces on Si(001), and has no native oxide, interlayer, hydrogen or fixed charge. The insulator has just enough extra anions to take the electrons of the faces' cut bonds. The insulator was melted and quenched between the faces by the learned potential PET-MAD, with every mass set to 25 u, under restraints that keep the channel whole, its back bonds free of anions, the anions apart and the film unpolarised. Then r²SCAN relaxed it for up to about eight steps at one k-point, with the channel's inner planes held, and lined up the two sides by the potentials at their atoms. The insulator's edges are medians over 6 cells of the glass alone, which PET-MAD quenched and r²SCAN relaxed. They are from PBE0 with 1/ε∞ of exact exchange, in one snapshot of PET-MAD's zero-point and 300 K vibrations. The channel's edges are HSE06's at r²SCAN's lattice, with the valence edge raised as spin–orbit coupling raises r²SCAN's. The code is our DFT code, but for the channel's lattice and spin–orbit shift and the glass's ε∞, which are VASP's.", "check_against_measurements": {"summary": "This method failed its check, against internal photoemission from one group on 12 channels and photoemission from seven groups on silicon. Between channels, a change in the insulator's conduction edge over the channel's valence edge was 0.68 eV off (root mean square), where 0.5 was allowed and predicting no change gives 0.70. A change of insulator was 0.69 eV off for electrons, against 0.64, and 0.87 for holes, against 0.92. Without silica, both were about twice as far off as predicting no change. Against internal photoemission, the conduction edges of insulators other than silica lay 0.5 eV too low on silicon, on average, and 0.5 eV too high on germanium. Barriers for holes were 0.7 eV too high on average, and Al₂O₃'s and HfO₂'s on silicon 0.9 to 2.3 eV too high. Nine of the alloy channels weren't compared, SiGe among them. The channel's gap, which the barrier for electrons subtracts, is unchecked, as are the density, the permittivity and the bonds.", "properties": {}}, "caveats": ["The potential feels no long-range field, and it sets where the ions near the interface end up, and so the interface's dipole. Melting eight pairs again in r²SCAN moved their mean barriers by up to 0.7 eV, and the standard errors leave that out.", "A stack has a gap if r²SCAN gives it over 0.3 eV at its one k-point. The others are averaged in, and the mean is unsound if they are the majority.", "By our own rule, a cell is partly crystallised if its cations' strongest Bragg peak is over half a perfect crystal's. Glassy ones have 0.15 to 0.4 of it, and some lie between.", "The hybrid's gaps of these glasses can miss those of real films by about 2 eV either way. Silica's is 9.9 eV against a measured 8.9 (Afanas'ev and Stesmans, 2000)."], "this_stack": {"electron_barrier_ev": 1.71, "hole_barrier_ev": 3.854, "r2scan_gap_at_one_k_point_ev": 1.068}, "mean_of_all_stacks": {"electron_barrier_ev": 1.553, "hole_barrier_ev": 4.008, "percent_with_a_gap": 60.0}, "partly_crystallised": false, "strongest_bragg_peak_of_the_cations": 0.138, "mean_atom_of_the_channel_faces": {"bonds_to_insulator_anions": 2.0, "bonds_to_insulator_cations": 0.0, "bonds_along_the_face": 0.0, "share_with_under_four_bonds": 0.0}, "largest_force_left_ev_angstrom": 0.066, "quench_ps": 15.6, "structure_from_learned_potential": {"lattice_angstrom": [[10.88, 0.0, 0.0], [0.0, 10.88, 0.0], [0.0, 0.0, 29.242]], "sites_fractional": [["Si", 0.9805, 0.9704, 0.469], ["Si", 0.2649, 0.2825, 0.464], ["Si", 0.9525, 0.5002, 0.4655], ["Si", 0.2588, 0.7815, 0.4644], ["Si", 0.4741, 0.9856, 0.4684], ["Si", 0.7628, 0.2736, 0.4732], ["Si", 0.4746, 0.4815, 0.4658], ["Si", 0.7645, 0.7721, 0.4625], ["Si", 0.1171, 0.3926, 0.4226], ["Si", 0.3731, 0.133, 0.4207], ["Si", 0.1184, 0.8791, 0.4164], ["Si", 0.3682, 0.6286, 0.4218], ["Si", 0.6225, 0.3735, 0.4214], ["Si", 0.874, 0.1277, 0.4267], ["Si", 0.6191, 0.883, 0.4207], ["Si", 0.8619, 0.6317, 0.4138], ["Si", 0.9997, 0.2515, 0.3763], ["Si", 0.2505, 0.0044, 0.3727], ["Si", 0.0001, 0.7489, 0.3707], ["Si", 0.247, 0.5041, 0.3733], ["Si", 0.5015, 0.2494, 0.3729], ["Si", 0.7515, 0.0051, 0.3751], ["Si", 0.4995, 0.7501, 0.3741], ["Si", 0.7425, 0.4965, 0.3714], ["Si", 0.125, 0.125, 0.3255], ["Si", 0.375, 0.375, 0.3255], ["Si", 0.125, 0.625, 0.3255], ["Si", 0.375, 0.875, 0.3255], ["Si", 0.625, 0.125, 0.3255], ["Si", 0.875, 0.375, 0.3255], ["Si", 0.625, 0.625, 0.3255], ["Si", 0.875, 0.875, 0.3255], ["Si", 0.0, 0.0, 0.279], ["Si", 0.25, 0.25, 0.279], ["Si", 0.0, 0.5, 0.279], ["Si", 0.25, 0.75, 0.279], ["Si", 0.5, 0.0, 0.279], ["Si", 0.75, 0.25, 0.279], ["Si", 0.5, 0.5, 0.279], ["Si", 0.75, 0.75, 0.279], ["Si", 0.125, 0.375, 0.2325], ["Si", 0.375, 0.125, 0.2325], ["Si", 0.125, 0.875, 0.2325], ["Si", 0.375, 0.625, 0.2325], ["Si", 0.625, 0.375, 0.2325], ["Si", 0.875, 0.125, 0.2325], ["Si", 0.625, 0.875, 0.2325], ["Si", 0.875, 0.625, 0.2325], ["Si", 0.0, 0.25, 0.186], ["Si", 0.25, 0.0, 0.186], ["Si", 0.0, 0.75, 0.186], ["Si", 0.25, 0.5, 0.186], ["Si", 0.5, 0.25, 0.186], ["Si", 0.75, 0.0, 0.186], ["Si", 0.5, 0.75, 0.186], ["Si", 0.75, 0.5, 0.186], ["Si", 0.125, 0.125, 0.1395], ["Si", 0.375, 0.375, 0.1395], ["Si", 0.125, 0.625, 0.1395], ["Si", 0.375, 0.875, 0.1395], ["Si", 0.625, 0.125, 0.1395], ["Si", 0.875, 0.375, 0.1395], ["Si", 0.625, 0.625, 0.1395], ["Si", 0.875, 0.875, 0.1395], ["Si", 0.0026, 0.9995, 0.0935], ["Si", 0.2517, 0.2516, 0.0908], ["Si", 0.0058, 0.4954, 0.0896], ["Si", 0.2523, 0.7478, 0.0934], ["Si", 0.5021, 0.0007, 0.092], ["Si", 0.7532, 0.2468, 0.0918], ["Si", 0.5024, 0.4967, 0.0956], ["Si", 0.7589, 0.7434, 0.0949], ["Si", 0.1338, 0.3763, 0.0388], ["Si", 0.3839, 0.1314, 0.0443], ["Si", 0.1379, 0.8817, 0.0479], ["Si", 0.3789, 0.6186, 0.0495], ["Si", 0.627, 0.3775, 0.0487], ["Si", 0.8771, 0.1182, 0.0447], ["Si", 0.6369, 0.8712, 0.0511], ["Si", 0.8822, 0.6245, 0.0446], ["Si", 0.0277, 0.2152, 0.999], ["Si", 0.2492, 0.0187, 0.9983], ["Si", 0.9948, 0.7769, 0.0039], ["Si", 0.2913, 0.4872, 0.9943], ["Si", 0.4936, 0.2754, 0.998], ["Si", 0.771, 0.9661, 0.9995], ["Si", 0.5276, 0.7275, 0.0099], ["Si", 0.73, 0.5185, 0.002], ["O", 0.4877, 0.9446, 0.8918], ["O", 0.9979, 0.8735, 0.657], ["Be", 0.5717, 0.7298, 0.9253], ["Be", 0.0089, 0.7581, 0.6897], ["O", 0.7459, 0.2521, 0.6869], ["O", 0.3897, 0.3775, 0.9816], ["Be", 0.1705, 0.6806, 0.9265], ["O", 0.3255, 0.3388, 0.6972], ["O", 0.5658, 0.2246, 0.9534], ["Be", 0.392, 0.7943, 0.7642], ["O", 0.1611, 0.5558, 0.5601], ["O", 0.0672, 0.7611, 0.9547], ["O", 0.7497, 0.5864, 0.878], ["O", 0.103, 0.6064, 0.8882], ["O", 0.2912, 0.7614, 0.9053], ["O", 0.2344, 0.8485, 0.6724], ["O", 0.5026, 0.6402, 0.8948], ["Be", 0.0848, 0.5229, 0.6858], ["O", 0.1978, 0.7679, 0.5158], ["O", 0.6579, 0.9989, 0.7741], ["Be", 0.582, 0.6741, 0.5253], ["Be", 0.9816, 0.765, 0.6167], ["Be", 0.583, 0.7569, 0.6902], ["O", 0.4456, 0.338, 0.8244], ["O", 0.4451, 0.0306, 0.8007], ["Be", 0.4146, 0.3149, 0.588], ["Ti", 0.8845, 0.4535, 0.8271], ["O", 0.184, 0.0314, 0.6199], ["Be", 0.7864, 0.7174, 0.889], ["O", 0.3964, 0.7918, 0.8221], ["O", 0.6216, 0.6221, 0.7081], ["O", 0.6816, 0.8955, 0.5801], ["Be", 0.515, 0.3267, 0.777], ["O", 0.3725, 0.3799, 0.4827], ["Be", 0.6409, 0.1799, 0.7105], ["Be", 0.2562, 0.4038, 0.6565], ["Be", 0.3866, 0.8589, 0.93], ["O", 0.2427, 0.5466, 0.6777], ["O", 0.1093, 0.2437, 0.588], ["O", 0.3524, 0.665, 0.7363], ["Be", 0.3605, 0.6241, 0.9036], ["Be", 0.4443, 0.6611, 0.8388], ["O", 0.6096, 0.4166, 0.8882], ["Be", 0.745, 0.9667, 0.6759], ["O", 0.7978, 0.5039, 0.6582], ["Be", 0.9992, 0.204, 0.808], ["O", 0.6924, 0.0121, 0.9556], ["Be", 0.8933, 0.9238, 0.8639], ["Be", 0.7427, 0.8052, 0.6143], ["O", 0.9867, 0.9816, 0.9041], ["O", 0.6015, 0.126, 0.5944], ["O", 0.1013, 0.8031, 0.5876], ["Be", 0.7524, 0.4607, 0.9057], ["O", 0.9168, 0.7765, 0.882], ["Be", 0.9612, 0.61, 0.759], ["O", 0.3581, 0.1815, 0.5731], ["Be", 0.5652, 0.1076, 0.7943], ["O", 0.2706, 0.5697, 0.9481], ["O", 0.7103, 0.8214, 0.6661], ["Ti", 0.341, 0.4816, 0.735], ["O", 0.1961, 0.2211, 0.5058], ["O", 0.0869, 0.2553, 0.7366], ["O", 0.959, 0.4593, 0.5909], ["Be", 0.2201, 0.2128, 0.5556], ["O", 0.7991, 0.0439, 0.6336], ["O", 0.9887, 0.1554, 0.6602], ["O", 0.445, 0.9728, 0.6016], ["O", 0.3168, 0.9778, 0.951], ["Be", 0.174, 0.0665, 0.8497], ["O", 0.0079, 0.3479, 0.808], ["O", 0.0506, 0.9767, 0.5176], ["Be", 0.3385, 0.0202, 0.7696], ["O", 0.5694, 0.6122, 0.8162], ["Ti", 0.3239, 0.7057, 0.6751], ["O", 0.1329, 0.7891, 0.8306], ["O", 0.7848, 0.296, 0.6078], ["O", 0.008, 0.641, 0.6572], ["Be", 0.0872, 0.1346, 0.6199], ["O", 0.4026, 0.1347, 0.6573], ["Be", 0.0425, 0.1071, 0.9189], ["Be", 0.0295, 0.5318, 0.553], ["O", 0.1435, 0.1555, 0.8886], ["Be", 0.2473, 0.2501, 0.8881], ["Be", 0.274, 0.531, 0.5894], ["O", 0.6858, 0.7963, 0.9108], ["O", 0.7787, 0.4457, 0.9586], ["O", 0.0438, 0.5036, 0.7357], ["O", 0.7574, 0.9822, 0.8627], ["Be", 0.477, 0.0875, 0.5652], ["Be", 0.0926, 0.3874, 0.7642], ["Be", 0.6539, 0.9307, 0.8979], ["Be", 0.9827, 0.8488, 0.9221], ["O", 0.2305, 0.3777, 0.8704], ["O", 0.3188, 0.4085, 0.6073], ["O", 0.9483, 0.5827, 0.5145], ["Be", 0.8968, 0.5746, 0.6293], ["O", 0.2843, 0.1042, 0.7321], ["Be", 0.6577, 0.2507, 0.5748], ["O", 0.2686, 0.8936, 0.7603], ["Be", 0.6794, 0.1476, 0.9416], ["Be", 0.1394, 0.8974, 0.6323], ["O", 0.769, 0.1948, 0.9067], ["O", 0.5344, 0.5396, 0.5139], ["Be", 0.1408, 0.1271, 0.7503], ["O", 0.7184, 0.7015, 0.5099], ["Be", 0.0497, 0.2673, 0.6879], ["O", 0.5161, 0.0092, 0.5211], ["Be", 0.7055, 0.0254, 0.5964], ["Be", 0.9745, 0.0058, 0.689], ["Be", 0.83, 0.1777, 0.6475], ["O", 0.9765, 0.228, 0.9467], ["Ti", 0.8207, 0.0145, 0.78], ["O", 0.5033, 0.4501, 0.7506], ["O", 0.8533, 0.7023, 0.5962], ["Be", 0.1957, 0.6983, 0.5654], ["O", 0.3774, 0.1884, 0.8955], ["Be", 0.2234, 0.9543, 0.7128], ["O", 0.096, 0.3838, 0.6589], ["O", 0.6266, 0.6261, 0.9874], ["O", 0.0866, 0.9983, 0.7247], ["Be", 0.4273, 0.9329, 0.84], ["Ti", 0.652, 0.5565, 0.7669], ["O", 0.7399, 0.5037, 0.5587], ["Be", 0.3501, 0.1971, 0.699], ["O", 0.4769, 0.7293, 0.6503], ["Be", 0.5418, 0.897, 0.5645], ["Ti", 0.0843, 0.8683, 0.7793], ["O", 0.8706, 0.8685, 0.4782], ["O", 0.5051, 0.839, 0.7302], ["O", 0.2798, 0.9725, 0.8596], ["O", 0.8741, 0.3925, 0.8843], ["Be", 0.871, 0.2847, 0.9175], ["Be", 0.3674, 0.0428, 0.9005], ["Be", 0.057, 0.361, 0.6087], ["O", 0.5064, 0.7565, 0.5553], ["Be", 0.1984, 0.5138, 0.8729], ["O", 0.5603, 0.2106, 0.7533], ["O", 0.309, 0.6698, 0.6007], ["Be", 0.4391, 0.726, 0.5992], ["O", 0.7401, 0.4313, 0.7943], ["Be", 0.5769, 0.9568, 0.7323], ["Be", 0.8121, 0.6259, 0.5442], ["O", 0.8621, 0.1526, 0.8132], ["O", 0.3687, 0.8798, 0.4723], ["Ti", 0.5247, 0.2753, 0.8749], ["O", 0.933, 0.9096, 0.8076], ["O", 0.8484, 0.9989, 0.7178], ["O", 0.8843, 0.8705, 0.9835], ["O", 0.8189, 0.6141, 0.7431], ["Be", 0.6079, 0.4568, 0.5504], ["Be", 0.7583, 0.5978, 0.6963], ["O", 0.1104, 0.1008, 0.8038], ["O", 0.9614, 0.6012, 0.815], ["O", 0.1306, 0.1076, 0.9842], ["O", 0.0294, 0.7483, 0.7413], ["O", 0.7092, 0.2416, 0.5224], ["Be", 0.8265, 0.4079, 0.5797], ["Be", 0.3225, 0.4208, 0.8309], ["Be", 0.5197, 0.0635, 0.6425], ["Be", 0.0258, 0.6858, 0.8536], ["Be", 0.3295, 0.0691, 0.6166], ["Be", 0.7593, 0.366, 0.6559], ["O", 0.6165, 0.1693, 0.8417], ["O", 0.2487, 0.4288, 0.7807], ["O", 0.6099, 0.0413, 0.6888], ["O", 0.87, 0.3803, 0.4796], ["Be", 0.2634, 0.8209, 0.8545], ["O", 0.3301, 0.5654, 0.8524], ["Be", 0.7558, 0.1298, 0.8584], ["O", 0.4797, 0.7886, 0.9624], ["Be", 0.1091, 0.8667, 0.5388], ["Be", 0.6078, 0.5568, 0.8679], ["O", 0.5484, 0.353, 0.5766]]}, "structure_after_r2scan": {"lattice_angstrom": [[10.88, 0.0, 0.0], [0.0, 10.88, 0.0], [0.0, 0.0, 29.242]], "sites_fractional": [["Si", 0.9786, 0.9675, 0.4678], ["Si", 0.261, 0.2806, 0.4621], ["Si", 0.9491, 0.4975, 0.4637], ["Si", 0.2573, 0.7791, 0.4627], ["Si", 0.4712, 0.9833, 0.4665], ["Si", 0.7613, 0.2706, 0.4716], ["Si", 0.4704, 0.4779, 0.4642], ["Si", 0.7624, 0.7708, 0.4611], ["Si", 0.1149, 0.3924, 0.4216], ["Si", 0.371, 0.1321, 0.4199], ["Si", 0.1165, 0.8774, 0.4156], ["Si", 0.3672, 0.627, 0.421], ["Si", 0.6205, 0.3718, 0.4211], ["Si", 0.8731, 0.1257, 0.4264], ["Si", 0.6173, 0.8822, 0.42], ["Si", 0.8597, 0.6306, 0.4128], ["Si", 0.998, 0.2504, 0.3756], ["Si", 0.2495, 0.0026, 0.3721], ["Si", 0.9989, 0.7476, 0.37], ["Si", 0.2462, 0.5026, 0.3724], ["Si", 0.5002, 0.2481, 0.3722], ["Si", 0.7515, 0.0037, 0.3744], ["Si", 0.4986, 0.7491, 0.3734], ["Si", 0.7407, 0.4945, 0.3708], ["Si", 0.125, 0.125, 0.3255], ["Si", 0.375, 0.375, 0.3255], ["Si", 0.125, 0.625, 0.3255], ["Si", 0.375, 0.875, 0.3255], ["Si", 0.625, 0.125, 0.3255], ["Si", 0.875, 0.375, 0.3255], ["Si", 0.625, 0.625, 0.3255], ["Si", 0.875, 0.875, 0.3255], ["Si", 0.0, 0.0, 0.279], ["Si", 0.25, 0.25, 0.279], ["Si", 0.0, 0.5, 0.279], ["Si", 0.25, 0.75, 0.279], ["Si", 0.5, 0.0, 0.279], ["Si", 0.75, 0.25, 0.279], ["Si", 0.5, 0.5, 0.279], ["Si", 0.75, 0.75, 0.279], ["Si", 0.125, 0.375, 0.2325], ["Si", 0.375, 0.125, 0.2325], ["Si", 0.125, 0.875, 0.2325], ["Si", 0.375, 0.625, 0.2325], ["Si", 0.625, 0.375, 0.2325], ["Si", 0.875, 0.125, 0.2325], ["Si", 0.625, 0.875, 0.2325], ["Si", 0.875, 0.625, 0.2325], ["Si", 0.0, 0.25, 0.186], ["Si", 0.25, 0.0, 0.186], ["Si", 0.0, 0.75, 0.186], ["Si", 0.25, 0.5, 0.186], ["Si", 0.5, 0.25, 0.186], ["Si", 0.75, 0.0, 0.186], ["Si", 0.5, 0.75, 0.186], ["Si", 0.75, 0.5, 0.186], ["Si", 0.125, 0.125, 0.1395], ["Si", 0.375, 0.375, 0.1395], ["Si", 0.125, 0.625, 0.1395], ["Si", 0.375, 0.875, 0.1395], ["Si", 0.625, 0.125, 0.1395], ["Si", 0.875, 0.375, 0.1395], ["Si", 0.625, 0.625, 0.1395], ["Si", 0.875, 0.875, 0.1395], ["Si", 0.0043, 0.9982, 0.0934], ["Si", 0.2517, 0.2507, 0.0901], ["Si", 0.0049, 0.495, 0.0893], ["Si", 0.2524, 0.747, 0.0932], ["Si", 0.5019, 0.0005, 0.092], ["Si", 0.7528, 0.2472, 0.0916], ["Si", 0.5026, 0.4958, 0.0951], ["Si", 0.7585, 0.7426, 0.0947], ["Si", 0.1309, 0.3736, 0.0374], ["Si", 0.3832, 0.1293, 0.043], ["Si", 0.1375, 0.8791, 0.0468], ["Si", 0.3769, 0.6165, 0.0489], ["Si", 0.6254, 0.3759, 0.0471], ["Si", 0.8774, 0.1165, 0.0451], ["Si", 0.6347, 0.8693, 0.051], ["Si", 0.8795, 0.6227, 0.0435], ["Si", 0.025, 0.2105, 0.9974], ["Si", 0.2472, 0.0164, 0.997], ["Si", 0.9926, 0.7753, 0.0033], ["Si", 0.2889, 0.4839, 0.9939], ["Si", 0.4907, 0.2741, 0.9963], ["Si", 0.7715, 0.9646, 0.0009], ["Si", 0.5244, 0.7268, 0.0094], ["Si", 0.726, 0.5186, 0.0003], ["O", 0.4832, 0.9386, 0.8879], ["O", 0.9905, 0.8654, 0.6548], ["Be", 0.5699, 0.7156, 0.9271], ["Be", 0.0025, 0.7502, 0.6876], ["O", 0.7384, 0.2448, 0.6852], ["O", 0.3881, 0.3765, 0.9793], ["Be", 0.164, 0.6744, 0.9256], ["O", 0.3174, 0.3315, 0.6951], ["O", 0.56, 0.223, 0.9505], ["Be", 0.3844, 0.787, 0.7623], ["O", 0.1556, 0.5487, 0.5577], ["O", 0.0617, 0.7563, 0.9532], ["O", 0.7446, 0.5797, 0.8749], ["O", 0.0974, 0.6003, 0.8868], ["O", 0.2853, 0.7555, 0.9037], ["O", 0.2275, 0.8401, 0.6703], ["O", 0.4977, 0.6318, 0.8943], ["Be", 0.0785, 0.5152, 0.6837], ["O", 0.195, 0.7633, 0.5141], ["O", 0.6475, 0.9905, 0.7716], ["Be", 0.5771, 0.6708, 0.5225], ["Be", 0.9749, 0.7584, 0.6142], ["Be", 0.5771, 0.7487, 0.6878], ["O", 0.44, 0.3303, 0.8235], ["O", 0.4348, 0.0239, 0.7979], ["Be", 0.4082, 0.3076, 0.5855], ["Ti", 0.8773, 0.4467, 0.8252], ["O", 0.1773, 0.0232, 0.6175], ["Be", 0.7797, 0.7104, 0.8874], ["O", 0.389, 0.7846, 0.8199], ["O", 0.6156, 0.6145, 0.7065], ["O", 0.6765, 0.8901, 0.5782], ["Be", 0.5085, 0.3193, 0.7762], ["O", 0.3686, 0.377, 0.4817], ["Be", 0.6336, 0.1725, 0.7089], ["Be", 0.2501, 0.397, 0.6543], ["Be", 0.3796, 0.8511, 0.9293], ["O", 0.2367, 0.5395, 0.6754], ["O", 0.1026, 0.2355, 0.5858], ["O", 0.3449, 0.6569, 0.7346], ["Be", 0.3553, 0.6178, 0.903], ["Be", 0.4373, 0.6547, 0.8375], ["O", 0.6055, 0.4099, 0.8855], ["Be", 0.7371, 0.9602, 0.6739], ["O", 0.7919, 0.4968, 0.6568], ["Be", 0.9912, 0.1946, 0.8063], ["O", 0.6916, 0.0146, 0.959], ["Be", 0.8852, 0.9154, 0.8621], ["Be", 0.7364, 0.7987, 0.6124], ["O", 0.979, 0.9752, 0.9013], ["O", 0.5954, 0.1204, 0.5927], ["O", 0.0951, 0.7955, 0.5855], ["Be", 0.7477, 0.455, 0.9036], ["O", 0.9094, 0.7694, 0.8806], ["Be", 0.9556, 0.6019, 0.7571], ["O", 0.3516, 0.1745, 0.5704], ["Be", 0.5557, 0.0997, 0.7921], ["O", 0.2653, 0.5648, 0.9472], ["O", 0.7023, 0.8152, 0.6641], ["Ti", 0.3327, 0.4736, 0.7333], ["O", 0.1906, 0.2182, 0.5035], ["O", 0.0796, 0.2469, 0.7342], ["O", 0.9532, 0.4517, 0.5887], ["Be", 0.2135, 0.2056, 0.5532], ["O", 0.7922, 0.0373, 0.6318], ["O", 0.9823, 0.148, 0.6579], ["O", 0.4386, 0.9665, 0.5995], ["O", 0.3131, 0.9727, 0.9492], ["Be", 0.1658, 0.0581, 0.8477], ["O", 0.9989, 0.3387, 0.8055], ["O", 0.0482, 0.9739, 0.5169], ["Be", 0.3279, 0.013, 0.7671], ["O", 0.5618, 0.6052, 0.8146], ["Ti", 0.3191, 0.6978, 0.6734], ["O", 0.1258, 0.782, 0.8288], ["O", 0.7792, 0.2898, 0.6063], ["O", 0.0024, 0.6325, 0.6555], ["Be", 0.0794, 0.1259, 0.6174], ["O", 0.3946, 0.129, 0.6548], ["Be", 0.0352, 0.1003, 0.9167], ["Be", 0.0237, 0.5248, 0.5511], ["O", 0.1354, 0.1492, 0.8858], ["Be", 0.2405, 0.2427, 0.8864], ["Be", 0.269, 0.5239, 0.5868], ["O", 0.6771, 0.7891, 0.9083], ["O", 0.7722, 0.4465, 0.9563], ["O", 0.0391, 0.4956, 0.7338], ["O", 0.7478, 0.9723, 0.8589], ["Be", 0.4712, 0.0818, 0.5631], ["Be", 0.0836, 0.3783, 0.7622], ["Be", 0.6373, 0.9151, 0.8892], ["Be", 0.974, 0.8436, 0.9213], ["O", 0.2236, 0.3708, 0.8688], ["O", 0.3121, 0.4011, 0.6051], ["O", 0.9431, 0.5791, 0.5133], ["Be", 0.8902, 0.5677, 0.6276], ["O", 0.2751, 0.0952, 0.7291], ["Be", 0.6518, 0.2446, 0.5724], ["O", 0.2604, 0.8851, 0.758], ["Be", 0.6752, 0.1431, 0.9412], ["Be", 0.1332, 0.8891, 0.6301], ["O", 0.7605, 0.1874, 0.9037], ["O", 0.5296, 0.5358, 0.5125], ["Be", 0.1321, 0.1181, 0.7478], ["O", 0.7141, 0.6974, 0.5079], ["Be", 0.0426, 0.2598, 0.6855], ["O", 0.5137, 0.0053, 0.5194], ["Be", 0.7004, 0.0203, 0.5939], ["Be", 0.9662, 0.9977, 0.687], ["Be", 0.8218, 0.1711, 0.6456], ["O", 0.969, 0.2195, 0.9451], ["Ti", 0.8108, 0.0047, 0.7783], ["O", 0.4948, 0.4422, 0.7492], ["O", 0.8473, 0.696, 0.5947], ["Be", 0.1906, 0.6914, 0.5628], ["O", 0.3706, 0.1815, 0.8934], ["Be", 0.2149, 0.9448, 0.7106], ["O", 0.0898, 0.3762, 0.6566], ["O", 0.6232, 0.6275, 0.9842], ["O", 0.0782, 0.989, 0.7224], ["Be", 0.4173, 0.927, 0.8375], ["Ti", 0.6435, 0.547, 0.7654], ["O", 0.7344, 0.4979, 0.5568], ["Be", 0.3408, 0.1895, 0.6966], ["O", 0.4715, 0.7192, 0.6479], ["Be", 0.5373, 0.8918, 0.562], ["Ti", 0.076, 0.8607, 0.7775], ["O", 0.8691, 0.8653, 0.4778], ["O", 0.4964, 0.8309, 0.7274], ["O", 0.2724, 0.9652, 0.8577], ["O", 0.868, 0.3843, 0.8823], ["Be", 0.8652, 0.2745, 0.9147], ["Be", 0.3617, 0.0367, 0.8989], ["Be", 0.0507, 0.3531, 0.6065], ["O", 0.5015, 0.7517, 0.5532], ["Be", 0.1926, 0.507, 0.8718], ["O", 0.5525, 0.2038, 0.7514], ["O", 0.3039, 0.6629, 0.5978], ["Be", 0.4333, 0.7196, 0.5968], ["O", 0.7323, 0.423, 0.7926], ["Be", 0.5673, 0.9492, 0.7295], ["Be", 0.8066, 0.6196, 0.5417], ["O", 0.854, 0.1433, 0.8104], ["O", 0.3651, 0.8787, 0.4717], ["Ti", 0.5213, 0.267, 0.8746], ["O", 0.9243, 0.8997, 0.8053], ["O", 0.8401, 0.9914, 0.7159], ["O", 0.8826, 0.8689, 0.9822], ["O", 0.813, 0.6047, 0.7419], ["Be", 0.6017, 0.4523, 0.5488], ["Be", 0.7523, 0.5881, 0.6954], ["O", 0.102, 0.0908, 0.8014], ["O", 0.9563, 0.5932, 0.8134], ["O", 0.1295, 0.1051, 0.9818], ["O", 0.022, 0.7402, 0.7392], ["O", 0.7093, 0.2373, 0.5212], ["Be", 0.8203, 0.4005, 0.5772], ["Be", 0.3175, 0.4133, 0.8301], ["Be", 0.5125, 0.0579, 0.6403], ["Be", 0.019, 0.6784, 0.8524], ["Be", 0.3225, 0.0614, 0.6143], ["Be", 0.7534, 0.3591, 0.6544], ["O", 0.6078, 0.1603, 0.8392], ["O", 0.2428, 0.4205, 0.7793], ["O", 0.6014, 0.0346, 0.6865], ["O", 0.8694, 0.3766, 0.4786], ["Be", 0.2557, 0.8132, 0.8531], ["O", 0.3245, 0.5584, 0.8512], ["Be", 0.7453, 0.1202, 0.8561], ["O", 0.4738, 0.7838, 0.9613], ["Be", 0.1055, 0.8618, 0.537], ["Be", 0.6015, 0.5504, 0.8662], ["O", 0.5419, 0.3466, 0.5742]]}, "definitions": "The barrier for holes is the channel's valence edge less the insulator's, and that for electrons is the insulator's conduction edge less the channel's. By our own rule, the glass's valence edge passes over one filled level for every 20 anions, which in oxides usually puts it 0.2 to 0.7 eV under the highest, and with nitrogen can put it further. Its conduction edge passes over up to as many empty levels that are spread over fewer than ten atoms.", "run_times": ["r²SCAN and HSE06 on the channel's crystal in our DFT code (8 atoms): 26 s on 16 vCPUs (Intel Xeon).", "melt, quench and vibrations of the glass with PET-MAD, 6 runs (143 atoms): 4,485 to 5,767 s each on 4 vCPUs (AMD EPYC).", "r²SCAN relaxation of the glass in our DFT code, 6 runs (143 atoms): 129 to 551 s each on 16 vCPUs (AMD EPYC, Intel Xeon).", "levels of the glass in our DFT code, once with HSE06 and twice with dielectric-dependent PBE0, 6 runs (143 atoms): 207 to 788 s each on 16 vCPUs (AMD EPYC, Intel Xeon).", "melt and quench of the insulator on the channel with PET-MAD, 10 runs (261 atoms): 713 to 2,781 s each on 16 vCPUs (AMD EPYC, Intel Xeon).", "r²SCAN relaxation of the stack in our DFT code, 10 runs (261 atoms): 76 to 174 s each on 16 vCPUs (AMD EPYC, Intel Xeon)."]}